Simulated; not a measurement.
{"formula": "Li2Ti2Pt2GaAl", "space_group": "P-4m2", "property": "spin–orbit splittings at the band edges", "method": {"name": "r²SCAN with spin–orbit coupling", "program": "dft", "known_error": "In our tests on 11 semiconductors with no atom heavier than tellurium, r²SCAN's split-off energies were typically 5% under the measured ones (in Carrier and Wei, arXiv:cond-mat/0403409), while its gaps are usually too narrow, and its spin splittings have had only one test against measurement (Sakano et al., arXiv:1205.3005)."}, "notes": ["The bands, and so the gap, were made self-consistent with spin–orbit coupling, with no atom moved.", "Coordinates of k are in the reciprocal axes of the conventional cell.", "The remaining notes are on the crystal's structure and ground state.", "In an intermetallic compound, boride, carbide or silicide of a transition metal, the gap in r²SCAN can be too wide as well as too narrow."], "structure": {"cell": {"a": 4.314, "c": 6.106}, "sites": [["Li", "2g", 0, 0.5, 0.246], ["Ti", "1a", 0, 0, 0], ["Ti", "1c", 0.5, 0.5, 0.5], ["Pt", "2g", 0, 0.5, 0.7458], ["Ga", "1b", 0.5, 0.5, 0], ["Al", "1d", 0, 0, 0.5]], "relaxed_in": "r²SCAN", "starting_structure": "a calculated one from the Open Quantum Materials Database"}, "values": {"r²SCAN_gap_without_the_coupling_eV": 1.16, "r²SCAN_gap_with_the_coupling_eV": 1.12, "valence_top_at": "near k = (0.48, 0, 0.5)", "conduction_bottom_at": "M", "valence_spin_splitting_meV": 7, "valence_spin_splitting_coefficient_α_eV_Å": 0.11, "conduction_spin_splitting_meV": 0, "conduction_spin_splitting_coefficient_α_eV_Å": "under 0.05"}, "ground_state": {"method": "r²SCAN", "program": "dft", "energy_above_hull_meV_per_atom": 0, "magnetic_order": "none"}, "notes_on_the_results": {"notes": ["Without the coupling, the valence edge at R has three levels within 82 meV. With it, the second pair of levels there lies 76 meV lower than the first, and the third 175 meV lower. The closest fit to one threefold level has a split-off energy of 123 meV. That doesn't count as a value, since without the coupling another level lies only 69 meV beyond them, and may be among those pairs.", "Without the coupling, the conduction edge isn't a threefold level that lies clear of the other bands, so it gets no split-off energy.", "Spins at the valence edge: the band's two branches lie 6.5 meV apart. The edge lies 0.030 Å⁻¹ from R, where time reversal makes them meet, and 1.7 meV higher than the band there. Near R they part by 2αk, with a linear coefficient α of 0.11 eV Å along [1 0 0], 0.07 along [0 1 0], and next to nothing at right angles to both. The spins turn the opposite way to k as k goes round the point, in Dresselhaus's pattern. Their component along any one axis makes up at most 65% of their squared length, with each direction of k weighted by its splitting squared. The points that are equivalent to it, or nearly, have other axes, and over them all the share is 50%. Rashba's pattern makes up 2% of the spins' squared length, with the same weights.", "Spins at the conduction edge: the band's two branches lie within 1 meV of each other. Near M they have no splitting that is linear in k, or one with a coefficient under 0.05 eV Å. The fit gives about 0.020, which is too small to be resolved here."]}, "run_times": {"this_property": ["r²SCAN+SOC single point with band energies (8 atoms, 72 k-points, with a search for the band edges over many further k-points): 21 s on 16 vCPUs (Intel Xeon)."]}}